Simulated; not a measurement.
{"material": "amorphous Al₄₆Lu₃₈Hf₁₆ oxide", "nominal_atomic_percent": {"Al": 17.83, "Hf": 6.2, "Lu": 14.73, "O": 61.24}, "how_its_cells_were_made": "The learned potential PET-MAD-S 1.6 cooled 6 melts of about 98 atoms (starting temperature 3400 to 4100 K) at 75 to 90 K/ps, with its pressure corrected to DFT's, to 45% of their starting temperature, and then to 300 K in a few ps. VASP, in r²SCAN+rVV10 without spin, then relaxed each glass's atoms and volume at 0 K. Springs kept the hot anions from pairing. So fast a quench leaves more disorder than a real glass has, and the composition may really crystallise or unmix.", "cell": "Number 2 of 6. One cell's values scatter about the glass's.", "atoms_in_the_cell": {"Al": 17, "Hf": 6, "Lu": 15, "O": 60}, "structure": {"method": "A learned potential's quench, last relaxed in r²SCAN+rVV10 by our DFT code.", "cubic_cell_side_angstrom": 10.696, "positions_angstrom": {"Al": [[3.43, 1.57, 1.8], [10.0, 2.44, 3.15], [10.2, 4.87, 5.63], [0.11, 10.19, 3.41], [4.82, 3.21, 7.21], [10.33, 5.85, 9.18], [5.5, 2.29, 10.17], [2.83, 5.32, 5.53], [3.94, 7.76, 6.15], [9.33, 0.22, 0.51], [6.36, 4.27, 2.0], [5.17, 6.48, 3.49], [0.46, 3.17, 7.96], [8.3, 6.88, 1.16], [3.21, 4.22, 2.58], [3.47, 7.1, 1.0], [2.61, 10.37, 7.1]], "Hf": [[7.0, 6.29, 6.46], [6.32, 9.29, 1.21], [5.55, 7.71, 9.12], [3.14, 8.96, 3.24], [0.17, 10.59, 8.63], [6.97, 0.45, 7.55]], "Lu": [[9.52, 0.77, 5.79], [7.5, 8.86, 4.33], [3.04, 10.29, 10.4], [7.66, 3.34, 5.08], [3.0, 4.56, 10.03], [0.47, 5.49, 2.88], [1.87, 7.57, 8.37], [4.95, 0.46, 4.77], [8.51, 8.22, 8.69], [7.77, 3.72, 8.29], [10.49, 8.1, 5.82], [0.22, 8.27, 0.65], [2.06, 2.46, 5.06], [7.28, 1.5, 2.23], [0.78, 2.43, 0.43]], "O": [[7.51, 5.45, 1.7], [3.08, 3.28, 1.03], [0.46, 3.49, 2.21], [4.85, 5.03, 2.54], [2.98, 0.68, 5.72], [9.53, 9.63, 4.54], [1.56, 3.25, 9.29], [3.48, 3.83, 6.28], [7.65, 8.22, 2.25], [2.18, 4.57, 4.06], [9.35, 1.76, 1.59], [2.43, 6.71, 6.54], [9.04, 10.28, 7.58], [0.81, 4.04, 6.44], [9.71, 3.88, 4.25], [9.36, 6.78, 10.28], [7.55, 0.03, 0.61], [10.3, 10.0, 1.76], [0.07, 6.29, 4.85], [2.29, 0.5, 8.61], [2.49, 5.75, 1.67], [3.71, 0.01, 2.8], [3.56, 8.91, 7.57], [4.76, 9.02, 10.54], [3.98, 6.59, 10.04], [8.18, 2.14, 6.83], [9.83, 4.19, 8.74], [1.31, 9.02, 3.96], [7.2, 6.33, 8.49], [8.6, 4.93, 6.37], [2.39, 8.47, 1.31], [4.59, 1.1, 0.43], [5.22, 7.04, 7.12], [6.32, 10.4, 3.03], [7.02, 7.8, 10.58], [1.96, 0.86, 1.05], [6.56, 9.33, 8.37], [4.64, 3.41, 9.01], [4.67, 7.71, 2.27], [8.54, 1.65, 4.04], [0.26, 1.57, 7.21], [8.29, 7.83, 6.26], [5.35, 1.58, 6.72], [6.57, 6.76, 4.48], [9.97, 6.92, 1.99], [9.59, 9.5, 10.04], [4.32, 9.04, 4.92], [6.38, 3.07, 0.75], [6.49, 3.17, 3.38], [1.34, 9.13, 9.67], [3.91, 6.51, 4.69], [6.24, 4.21, 6.72], [10.42, 7.13, 7.88], [1.02, 9.5, 6.94], [1.31, 5.99, 9.7], [6.81, 1.87, 9.05], [3.5, 2.49, 3.36], [0.4, 1.2, 4.03], [6.89, 10.49, 5.65], [10.19, 1.24, 9.94]]}}, "density": {"method": "The volume that VASP's r²SCAN+rVV10 gave after the learned potential's quench.", "known_error": "It was 4% from the measured density (root mean square) in 45 oxide glasses and dense films.", "g_per_cm3": 6.94}, "thermal_conductivity": {"method": "Calculated by the harmonic theory of Allen and Feldman, in r²SCAN+rVV10 without spin, by our plane-wave PAW DFT code. That relaxed the cell's atoms again at its volume, to 0.003 eV/Å, and found its force constants by perturbation theory, at 500 eV and Γ. They were interpolated to 4×4×4 wavevectors, with the long-ranged forces of the Born charges. A mode's diffusivity sums its couplings to the others by the heat flux, and we gave that sum's delta function a Gaussian's standard deviation of 1.3 meV, which is four spacings of the lower half of the modes. The modes have Bose–Einstein statistics, and the structure is frozen at every temperature. Anharmonicity, the long free paths of sound waves, any electrons' heat and a film's interfaces are left out.", "known_error": "It usually reads low, and it failed its check on films. For about 55 bulk oxide glasses at room temperature, it gave a median 0.8 of the measured value, and 0.65 to 1.1 for eight in ten. About a quarter of those were measured as diffusivities, which we multiplied by our own heat capacities. For 19 oxide and nitride films the median was 0.8 too, but that range was 0.5 to 1.6, and it predicted the changes between one laboratory's films no better than assuming none. In–Zn and In–Ga–Zn oxides read 0.45 to 0.75, and no oxide of Hf or Zr could be checked. Other temperatures are nearly unchecked, and the cold values can be much lower still, as Si₃N₄'s was at 100 K.", "at_300_k_w_per_m_k": 0.765, "along_x_y_and_z_at_300_k_w_per_m_k": [0.698, 0.809, 0.788], "by_temperature_w_per_m_k": {"100 K": 0.357, "150 K": 0.5, "200 K": 0.614, "250 K": 0.701, "300 K": 0.765, "400 K": 0.848, "500 K": 0.895, "600 K": 0.924}}, "dielectric_response": {"method": "Perturbation theory in r²SCAN+rVV10 by our DFT code, on a shifted 2×2×2 mesh, with the ions' part from the harmonic modes at Γ. One soft mode can dominate that part in a cell.", "known_error": "These weren't themselves checked against measurements. In 356 oxide cells both constants were a median 2% above those of a method in VASP, whose static constant erred by about 25% against measured oxides. That one was 1.6 to 1.8 times too high for five of nine films with much La or Zr, and only 0.4 to 0.6 of the four highest measured constants, those of Nb₂O₅, SrTa₂O₆, LaLuO₃ and a bismuth borate.", "electronic_dielectric_constant": 3.48, "static_dielectric_constant": 12.4, "mean_born_charges_e": {"Al": 2.81, "Hf": 4.59, "Lu": 3.53, "O": -2.14}}, "run_times": ["r²SCAN+rVV10 relaxation, perturbation theory with a field and Allen–Feldman sums in our DFT code (98 atoms): 477 s on 16 vCPUs (AMD EPYC)."]}